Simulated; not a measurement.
{"formula": "CsRb2I2Br", "space_group": "I4/mmm", "property": "relaxed structure and formation energy", "method": {"name": "r²SCAN+rVV10", "program": "our DFT code"}, "notes": ["A learned potential took the relaxation's first steps, and DFT finished it. No distortion of lower symmetry was looked for, except any that an order of spins or orbitals brings, so the crystal may be unstable against one.", "The values with spin–orbit coupling rest on a further run, with no atom moved. All the others leave it out. In our tests on six compounds, our DFT code and VASP differed by 0.01 eV per atom on average in the coupling's effect on the formation energy.", "The hull is built from a list of measured and predicted phases of these elements, in the same method. Most of those were relaxed by a learned potential and then loosely by DFT, which in a few left the potential's cell as it was.", "The formation energy is relative to bcc Cs, bcc Rb, solid I₂ and solid Br₂.", "Our list of phases has no other structure of this formula, so none was compared.", "The gap of a halide in r²SCAN+rVV10 is typically 25 to 35% too narrow, by our tests.", "With spin–orbit coupling a gap in r²SCAN+rVV10 is usually too narrow, so it needn't be nearer the real one than the gap without."], "structure": {"cell": {"a": 5.139, "c": 21.857}, "sites": [["Cs", "2a", 0, 0, 0], ["Rb", "4e", 0, 0, 0.3389], ["I", "4e", 0, 0, 0.1717], ["Br", "2b", 0, 0, 0.5]], "relaxed_in": "r²SCAN+rVV10", "before_relaxation": {"source": "a calculated one, made by putting other elements into a structure from the Materials Project or the Crystallography Open Database and relaxing it with the learned potential PET-OMat", "space_group": "I4/mmm", "cell": {"a": 5.272, "c": 22.413}, "sites": [["Cs", "2a", 0, 0, 0], ["Rb", "4e", 0, 0, 0.3378], ["I", "4e", 0, 0, 0.1703], ["Br", "2b", 0, 0, 0.5]]}}, "values": {"formation_energy_eV_per_atom": -1.808, "energy_above_hull_meV_per_atom": 24, "cohesive_energy_eV_per_atom": 2.95, "band_gap_eV": 4.38, "gap_is_direct": true, "least_direct_gap_eV": 4.38, "density_g_per_cm3": 3.67, "volume_Å3_per_atom": 48.11, "magnetic_order": "none", "formation_energy_with_spin_orbit_eV_per_atom": -1.798, "band_gap_with_spin_orbit_eV": 4.07, "least_direct_gap_with_spin_orbit_eV": 4.07, "dimensions_of_bonding": 3, "is_polar": false, "nearest_neighbours_Å": {"Rb–Br": 3.52, "Cs–Br": 3.63, "Rb–I": 3.64}, "neighbours": {"Cs": "4 Br at 3.63 Å and 2 I at 3.75 Å [CsBr₄I₂ octahedron]", "Rb": "1 Br at 3.52 Å and 5 I (4 at 3.64 and 1 at 3.65 Å) [RbBrI₅ octahedron, angles 86 to 94°]", "I": "5 Rb (4 at 3.64 and 1 at 3.65 Å) and 1 Cs at 3.75 Å", "Br": "2 Rb at 3.52 Å and 4 Cs at 3.63 Å"}, "lowest_mixture_of_other_formulas": [{"formula": "RbBr", "space_group": "Pm-3m", "share_of_atoms": 0.333, "formation_energy_eV_per_atom": -1.985, "structure_is_from": "the Materials Project"}, {"formula": "CsI", "space_group": "Pm-3m", "share_of_atoms": 0.333, "formation_energy_eV_per_atom": -1.802, "structure_is_from": "the Materials Project"}, {"formula": "RbI", "space_group": "Fm-3m", "share_of_atoms": 0.333, "formation_energy_eV_per_atom": -1.71, "structure_is_from": "the Materials Project"}], "energy_above_that_mixture_meV_per_atom": 24}, "notes_on_the_results": {"notes": ["The RbBr in the mixture lies 3 meV per atom below its usual form, which is in space group Fm-3m (COD 9009737).", "No moments survive from a start with parallel spins.", "The band gap is direct, at Γ."], "on_the_method": {"known_error": "On compounds with a large volume per atom in our tests, it missed measured formation enthalpies by 0.06 eV per atom and volumes by 1.7% on average. Its competing phases and elements may have used any of our builds. Put on one zero, their energies agreed within 0.13 meV per atom in nine of ten, but about one magnetic run in fifty ended in another state."}}, "run_times": {"relaxation_and_ground_state": ["The learned potential PET-MAD, first guess at the structure, which DFT may not use (6 atoms): 10 s on 4 vCPUs (AMD EPYC).", "Our DFT code, r²SCAN+rVV10 single point, 2 runs (6 atoms): 7 s (25 k-points) and 9 s (36 k-points, spin-polarised) on 4 vCPUs (Intel Xeon).", "Our DFT code, r²SCAN+rVV10 relaxation, 2 runs (6 atoms): 9 s (128 k-points, 2 steps) and 17 s (36 k-points, 6 steps) on 4 vCPUs (Intel Xeon).", "Our DFT code, r²SCAN+rVV10 single point with band energies, 2 runs (6 atoms, 75 k-points): 6 s (bands at 3 k-points) and 10 s (bands at 49 k-points) on 4 vCPUs (Intel Xeon).", "Our DFT code, r²SCAN+rVV10+SOC single point with band energies (6 atoms, 25 k-points, bands at 7 k-points): 15 s on 4 vCPUs (Intel Xeon).", "Our DFT code, r²SCAN+rVV10+SOC single point with band energies (6 atoms, 25 k-points, with a search for the band edges over many further k-points): 9 s on 16 vCPUs (Intel Xeon).", "Together these used 7.9 vCPU-minutes."]}}